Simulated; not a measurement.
{"reaction": "[Co(H₂O)₆]²⁺ + H₂PO₂⁻ ⇌ [Co(H₂PO₂)(H₂O)₅]⁺ + H₂O", "what": "Binding of H₂PO₂⁻, to give Co(II) with 1 × hypophosphite, at a net charge of +1", "ligand": {"name": "hypophosphite", "as_a_neutral_molecule": "H₃PO₂", "SMILES_without_its_movable_protons,_and_with_its_donors_numbered": "[O-:1][PH2]=[O:2]"}, "about": "An equilibrium in water at 25 °C and infinite dilution, of the sort that decides what wet etches, cleans and polishes dissolve and keep in solution. A complex here has one central atom, and is given in its lowest form found, with whatever number of bound waters that has. Ions and ligands are crossed to fill series, so many of these species would really precipitate, polymerise or react further, or form too slowly to be seen, and none of that is considered.", "series": ["Binding of H₂PO₂⁻, to give M(II) with 1 × hypophosphite, at a net charge of +1", "Binding of L, with a charge of −1, to give Co(II) with 1 × L, at a net charge of +1", "Binding of H₂PO₂⁻, to give Co(II) with n × hypophosphite, at a net charge of +2 − n"], "method": {"solvent": "There are two models of the water, both inside a continuum. The fuller one gives each solute 12 explicit outer waters, beyond any that are bound to its centre. The other has no outer waters. The continuum has no hydrogen bonds, and hydrates small or highly charged ions too weakly, so without outer waters a reaction that neutralises charge is often too favourable by many powers of ten.", "structures": "The learned potential OrbMol-v2, with a cheap continuum and corrections from DFT, searched the number of bound waters, the donors, the protons' places, the shape and the conformation. The lowest forms were then relaxed in B3LYP-D4 by PySCF, in C-PCM water with SMD's radii, with def2-SVP on H to F, def2-TZVP on heavier atoms (less the main groups' f functions), and diffuse functions on N, chalcogens and halogens. They were ranked by their free energy in ωB97M-V, the main method, less 8 kJ/mol for each bound water, which is our estimate of its gain from outer waters. The lowest was given outer waters, as were any close second and any likely form with one or two more bound waters, which may last only among outer ones. The lowest of those was then taken, by that method and the potential's vibrations, or by DFT's own where those were in doubt. It's used in every method. The model with no outer waters uses the form from which that cluster was begun, which needn't be its own lowest. Except under its clusters, a species is described below as it is with no outer waters.", "outer_waters": "The learned potential searched about 250 arrangements of the outer waters on that form, and B3LYP-D4 relaxed the whole of the likeliest cluster in which the solute keeps its protons and ligands. Its vibrations are from one-sided differences of DFT's forces, less the potential's estimate of their anharmonic error. A solute X has the chemical potential of X(H₂O)₁₂, less that of (H₂O)₁₂ at a twelfth of the liquid's concentration. One minimum so stands for the liquid's many arrangements. Bound waters may come off as it relaxes, which leaves more than 12 outer ones, and those further ones are subtracted at water's own chemical potential. The solute's conformation isn't searched again among the waters, so it may keep an inner hydrogen bond that they would really open. A free ligand, or an ion with only water's ligands, usually has the mean of two or three independent searches. Any CCSD(T) value with outer waters is ωB97M-V's, plus what CCSD(T) changes in the reaction without them, in which each proton is for this counted as H₃O⁺ less H₂O. There is none if a species has another form among the waters.", "free_energies": "All methods share the terms for nuclear motion: a rigid rotor with B3LYP-D4's unscaled harmonic vibrations, from differences of its forces, with Grimme's free-rotor entropy for modes under about 100 cm⁻¹. Small imaginary wavenumbers, which waters' nearly free turns often give, count as real. The terms include the spin's multiplicity and the symmetry number, which for a complex and its clusters is that of its donors on the nearest ideal polyhedron, halved if it's chiral and its ligand isn't. A linear complex has the whole molecule's, if that is larger. Other forms, conformers and orbital degeneracy aren't counted. Solutes are at 1 mol/L, and water is the pure liquid.", "energies": "Final energies are single points by PySCF, in the def2-TZVPD basis with density fitting, in SMD's continuum of water at 25 °C, with SMD18's radii for Br and I and at least 2 Å for each metal. Elements past Kr have def2's scalar-relativistic core potentials, and there is no other relativity, no spin–orbit coupling and no counterpoise correction. The second continuum is C-PCM, with 1.2 times the van der Waals radii (1.32 Å for H, and at least 2.4 Å for metals) and no surface tensions. The values in a vacuum are on the same structures. There most ions with two or more negative charges don't bind their last electrons, which only the basis holds in. Open shells are unrestricted. Several fillings of the centre's open shell were tried where its levels lie close.", "water": "With outer waters, a water molecule's chemical potential is the step from (H₂O)₁₂ to (H₂O)₁₃, by the means of about 16 searches of each. Without them, it's that of one molecule in the continuum, at 55.34 mol/L.", "properties": "Charges, spins and Wiberg's bond orders are of ωB97M-V's orbitals in SMD, in intrinsic atomic orbitals that are built on the free atoms' Hartree–Fock orbitals. The frontier levels are that calculation's too, where the lowest empty one is often a diffuse state, and the dipole is about the centre of mass.", "tests": "Of 464 species that were searched again with twice the starts, 13 came out over 14 kJ/mol lower with outer waters, which is 2.5 powers of ten in a constant, and 13 as much higher. The largest fall was 25 kJ/mol. Of 925 searches of outer waters on ions that had several, 1 ended over 25 kJ/mol above their middle one, or the lower of two. Such a stray is left out, but wouldn't be noticed in a complex with a ligand, which nearly always has only one. In 189 reactions with no outer waters, ωB97M-V/def2-QZVPPD was 2.9 kJ/mol from the main method on average (4.2% of their free energies' mean size). In 189 reactions with no outer waters, ωB97M-V by Psi4 was 0.9 kJ/mol from the main method on average (1.3% of their free energies' mean size).", "runs": "The runs below include those on rival forms, whose warnings needn't apply to the forms that are used."}, "results": [{"model": "with 12 outer waters", "equation": "[Co(H₂O)₆]²⁺ + H₂PO₂⁻ ⇌ [Co(H₂PO₂)(H₂O)₅]⁺ + H₂O", "known_error": "Against 553 binding constants that were measured, or follow from measured constants, ωB97M-V's values with 12 outer waters were 2.5 powers of ten off on average (50% of their mean size), with a mean error of +1.8. The other methods' average misses were: PBE0-D3(BJ) 3.3, r²SCAN-D4 2.9, CCSD(T) 2.5 (on 131). Between like-charged cases that differ only in the ion or the ligand, the 2741 changes were off by 67% of their measured mean size, and 92% of the 1754 of a power of ten or more had the right sign. Within one oxidation state, the 2708 changes were off by 67% of their measured mean size, and 92% of the 1736 of a power of ten or more had the right sign. The check of ωB97M-V, whose marks were 2 powers of ten, 50% and 85%, was missed. For the 270 with a ligand that we class, like this one, as binding by one donor, the mean error was +0.3, with a standard deviation of 1.9. For the 137 with this case's charges, the mean error was +1.3, with a standard deviation of 2.0. For the 52 with this ion, the mean error was +2.8, with a standard deviation of 2.4. Too few have this ligand to give an error for those.", "scatter": "Independent searches of one solute's outer waters scatter by about 6 kJ/mol, which here is a standard deviation of about 1.3 in the value.", "log₁₀ K of binding": {"ωB97M-V": 2.8, "PBE0-D3(BJ)": 4.0, "r²SCAN-D4": 3.2}, "agreement": "The 3 methods agree in sign, and span 1.2, or 43% of ωB97M-V's value. They share the structures and the model of the water, whose errors aren't in that spread."}, {"model": "with no outer waters", "equation": "[Co(H₂O)₆]²⁺ + H₂PO₂⁻ ⇌ [Co(H₂PO₂)(H₂O)₅]⁺ + H₂O", "known_error": "Against 553 binding constants that were measured, or follow from measured constants, ωB97M-V's values with no outer waters were 9.3 powers of ten off on average (185% of their mean size), with a mean error of +9.3. The other methods' average misses were: PBE0-D3(BJ) 10.0, r²SCAN-D4 10.1, LC-ωPBE-D3(BJ) 10.4, CCSD(T) 9.1 (on 188). Between like-charged cases that differ only in the ion or the ligand, the 2741 changes were off by 121% of their measured mean size, and 93% of the 1754 of a power of ten or more had the right sign. Within one oxidation state, the 2708 changes were off by 120% of their measured mean size, and 93% of the 1736 of a power of ten or more had the right sign. The check of ωB97M-V, whose marks were 2 powers of ten, 50% and 85%, was missed. For the 270 with a ligand that we class, like this one, as binding by one donor, the mean error was +6.9, with a standard deviation of 5.1. For the 137 with this case's charges, the mean error was +7.7, with a standard deviation of 4.2. For the 52 with this ion, the mean error was +7.8, with a standard deviation of 5.1. Too few have this ligand to give an error for those.", "log₁₀ K of binding": {"ωB97M-V": 6.3, "PBE0-D3(BJ)": 6.6, "r²SCAN-D4": 6.8, "LC-ωPBE-D3(BJ)": 6.6}, "agreement": "The 4 methods agree in sign, and span 0.5, or 8% of ωB97M-V's value. They share the structures and the model of the water, whose errors aren't in that spread.", "in_another_continuum": {"ωB97M-V in C-PCM": 10.3}}], "free_energy's_parts_kJ_per_mol": {"ωB97M-V energy in a vacuum": -881.6, "ωB97M-V SMD solvation": 828.0, "B3LYP-D4 nuclear motion, with spin and symmetry": 17.5, "total with no outer waters": -36.1, "ωB97M-V change to the model with outer waters": 20.2, "total with 12 outer waters": -15.9}, "species": [{"species": "[Co(H₂O)₆]²⁺", "spin": "quartet", "spins_tried": ["quartet"], "ωB97M-V_⟨S²⟩": 3.754, "coordination_number": 6, "shape": "octahedral", "bonds_to_the_centre": [{"donor": "H₂O", "B3LYP-D4_lengths_Å": [2.112, 2.113, 2.113, 2.126, 2.126, 2.126], "ωB97M-V_bond_orders": [0.16, 0.16, 0.16, 0.16, 0.16, 0.16]}], "ωB97M-V_charges_e": {"Co": 1.44, "H₂O, on average": 0.09}, "ωB97M-V_spin_on_the_centre": 2.8, "most_positive_proton": {"on": "O", "ωB97M-V_charge_e": 0.436, "B3LYP-D4_bond_length_Å": 0.971}, "ωB97M-V_levels_eV": {"highest filled": -10.672, "lowest empty": 0.311}, "ωB97M-V_dipole_D": 8.37, "ωB97M-V_SMD_solvation_energy_kJ_per_mol": -928.8, "B3LYP-D4_zero_point_energy_kJ_per_mol": 384.8, "B3LYP-D4_symmetric_stretch_of_the_bonds_to_the_centre_cm⁻¹": 346, "symmetry_number": 24, "searched": {"relaxations by the learned potential": 396, "constitutions ranked by DFT": 13, "forms that DFT began to relax": 12}, "other_forms": [{"form": "[Co(H₂O)₅]²⁺", "spin": "quartet", "shape": "trigonal bipyramidal", "donors": {"H₂O": 5}, "free_energy_above_it_with_no_outer_waters_kJ_per_mol": {"ωB97M-V": 27.5, "PBE0-D3(BJ)": 23.6, "r²SCAN-D4": 29.8, "LC-ωPBE-D3(BJ)": 21.7}}], "its_clusters_with_outer_waters": [{"hydrogen_bonds_given_to_the_outer_waters": 12, "hydrogen_bonds_taken_from_them": 6, "ωB97M-V_charge_on_them_e": 0.52, "B3LYP-D4_bonds_to_the_centre_Å": {"H₂O": [2.138, 2.142, 2.143, 2.153, 2.156, 2.156]}, "ωB97M-V_chemical_potential_less_that_with_no_outer_waters_kJ_per_mol": -12.3}, {"hydrogen_bonds_given_to_the_outer_waters": 12, "hydrogen_bonds_taken_from_them": 3, "ωB97M-V_charge_on_them_e": 0.63, "B3LYP-D4_bonds_to_the_centre_Å": {"H₂O": [2.072, 2.134, 2.137, 2.148, 2.15, 2.172]}, "ωB97M-V_chemical_potential_less_that_with_no_outer_waters_kJ_per_mol": -23.4}, {"hydrogen_bonds_given_to_the_outer_waters": 12, "hydrogen_bonds_taken_from_them": 4, "ωB97M-V_charge_on_them_e": 0.59, "B3LYP-D4_bonds_to_the_centre_Å": {"H₂O": [2.073, 2.13, 2.151, 2.156, 2.162, 2.167]}, "ωB97M-V_chemical_potential_less_that_with_no_outer_waters_kJ_per_mol": -14.9}]}, {"species": "H₂PO₂⁻", "spin": "singlet", "ωB97M-V_most_negative_donor's_charge_e": -1.17, "ωB97M-V_levels_eV": {"highest filled": -9.719, "lowest empty": 1.41}, "ωB97M-V_dipole_D": 4.06, "ωB97M-V_SMD_solvation_energy_kJ_per_mol": -283.7, "B3LYP-D4_zero_point_energy_kJ_per_mol": 67.7, "symmetry_number": 2, "searched": {"relaxations by the learned potential": 132, "constitutions ranked by DFT": 1, "forms that DFT began to relax": 1}, "its_clusters_with_outer_waters": [{"hydrogen_bonds_given_to_the_outer_waters": 0, "hydrogen_bonds_taken_from_them": 6, "ωB97M-V_charge_on_them_e": -0.4, "ωB97M-V_chemical_potential_less_that_with_no_outer_waters_kJ_per_mol": -8.1}, {"hydrogen_bonds_given_to_the_outer_waters": 0, "hydrogen_bonds_taken_from_them": 6, "ωB97M-V_charge_on_them_e": -0.4, "ωB97M-V_chemical_potential_less_that_with_no_outer_waters_kJ_per_mol": -12.8}, {"hydrogen_bonds_given_to_the_outer_waters": 0, "hydrogen_bonds_taken_from_them": 6, "ωB97M-V_charge_on_them_e": -0.41, "ωB97M-V_chemical_potential_less_that_with_no_outer_waters_kJ_per_mol": -16.1}]}, {"species": "[Co(H₂PO₂)(H₂O)₅]⁺", "spin": "quartet", "spins_tried": ["quartet"], "ωB97M-V_⟨S²⟩": 3.754, "coordination_number": 6, "shape": "octahedral", "opposite_each_other": ["H₂O and H₂O", "H₂O and H₂O", "H₂O and O of H₂PO₂"], "bonds_to_the_centre": [{"donor": "O of H₂PO₂", "B3LYP-D4_lengths_Å": [2.055], "ωB97M-V_bond_orders": [0.21]}, {"donor": "H₂O", "B3LYP-D4_lengths_Å": [2.129, 2.134, 2.142, 2.143, 2.143], "ωB97M-V_bond_orders": [0.15, 0.16, 0.15, 0.15, 0.15]}], "ωB97M-V_charges_e": {"Co": 1.43, "H₂PO₂": -0.78, "H₂O, on average": 0.07}, "ωB97M-V_spin_on_the_centre": 2.8, "most_positive_proton": {"on": "O", "ωB97M-V_charge_e": 0.434, "B3LYP-D4_bond_length_Å": 0.971}, "ωB97M-V_levels_eV": {"highest filled": -10.147, "lowest empty": 0.509}, "ωB97M-V_dipole_D": 9.97, "ωB97M-V_SMD_solvation_energy_kJ_per_mol": -353.7, "B3LYP-D4_zero_point_energy_kJ_per_mol": 395.7, "symmetry_number": 4, "searched": {"relaxations by the learned potential": 176, "constitutions ranked by DFT": 14, "forms that DFT began to relax": 9}, "other_forms": [{"form": "[Co(H₂PO₂)(H₂O)₄]⁺", "spin": "quartet", "shape": "trigonal bipyramidal", "donors": {"O of H₂PO₂": 1, "H₂O": 4}, "free_energy_above_it_with_no_outer_waters_kJ_per_mol": {"ωB97M-V": 21.8, "PBE0-D3(BJ)": 17.2, "r²SCAN-D4": 23.1, "LC-ωPBE-D3(BJ)": 16.3}}], "B3LYP-D4_harmonic_wavenumbers_cm⁻¹": "36 50 72 75 89 98 110 118 132 137 139 148 149 168 187 232 236 247 308 319 323 334 386 388 402 416 431 466 536 560 563 572 591 798 908 912 1015 1087 1116 1170 1578 1582 1583 1588 1592 2423 2439 3219 3750 3752 3753 3754 3802 3826 3827 3827 3829", "B3LYP-D4_atoms_Å": "Co 0.000 0.000 0.000; O -0.246 1.815 0.933; P -1.483 2.713 0.881; O -2.306 2.646 -0.388; H -2.298 2.411 1.992; H -1.053 4.033 1.117; O 1.814 0.638 -0.948; O 0.332 -1.885 -0.932; O -1.746 -0.821 0.932; O -1.268 0.524 -1.635; O 1.224 -0.613 1.648; H -1.736 1.353 -1.341; H 1.739 0.787 -1.904; H 2.167 1.468 -0.588; H 1.204 -2.003 -1.343; H -0.313 -2.125 -1.617; H -1.983 -0.415 1.781; H -2.549 -0.766 0.388; H -0.796 0.753 -2.451; H 0.789 -0.593 2.515; H 1.600 -1.505 1.569", "its_clusters_with_outer_waters": [{"hydrogen_bonds_given_to_the_outer_waters": 8, "hydrogen_bonds_taken_from_them": 5, "ωB97M-V_charge_on_them_e": 0.25, "B3LYP-D4_bonds_to_the_centre_Å": {"O of H₂PO₂": [2.097], "H₂O": [2.124, 2.126, 2.15, 2.157, 2.173]}, "ωB97M-V_chemical_potential_less_that_with_no_outer_waters_kJ_per_mol": -18.1}], "the_first_cluster's_B3LYP-D4_atoms_Å": "Co 0.000 0.000 0.000; O -0.550 1.868 0.777; P -1.866 2.591 0.476; O -2.311 2.573 -0.975; H -2.880 2.050 1.285; H -1.723 3.918 0.919; O 1.925 0.627 -0.643; O 0.421 -2.000 -0.692; O -1.961 -0.708 0.523; O -0.847 0.503 -1.937; O 0.804 -0.467 1.911; H -1.474 1.250 -1.762; H 1.863 1.025 -1.547; H 2.382 1.290 -0.048; H 1.365 -2.114 -0.945; H -0.135 -2.193 -1.489; H -1.899 -1.240 1.356; H -2.329 -1.307 -0.145; H -0.131 0.881 -2.506; H 0.173 -1.034 2.405; H 1.672 -0.939 1.920; O 3.285 -1.631 1.830; H 3.356 -1.855 0.871; H 3.446 -2.455 2.314; O 1.377 4.195 -2.825; H 0.437 4.415 -2.619; H 1.893 4.353 -1.999; O 2.963 4.575 -0.582; H 3.135 3.774 -0.033; H 3.839 4.905 -0.833; O 1.360 1.566 -3.109; H 1.386 2.568 -3.073; H 1.815 1.298 -3.921; O 4.887 0.594 2.209; H 5.732 0.447 1.758; H 4.386 -0.249 2.099; O 3.143 2.326 0.996; H 3.844 1.775 1.425; H 2.475 2.515 1.702; O 3.138 -1.774 -0.876; H 3.820 -1.897 -1.553; H 2.884 -0.817 -0.894; O 1.089 2.845 2.708; H 1.065 2.243 3.466; H 0.436 2.473 2.064; O -1.414 -2.080 -2.674; H -1.179 -2.275 -3.594; H -1.364 -1.099 -2.592; O -1.306 4.689 -2.388; H -1.704 3.910 -1.925; H -1.777 4.749 -3.233; O -1.260 -2.114 2.731; H -1.711 -2.384 3.545; H -0.903 -2.935 2.306; O -0.045 -3.981 1.210; H -0.587 -4.675 0.806; H 0.113 -3.325 0.491"}], "run_times": ["a search by a learned potential (OrbMol-v2, with a cheap continuum), with single points by B3LYP-D4 in C-PCM water in PySCF, 4 runs (3 to 22 atoms): 18 to 286 s each on 8 vCPUs (AMD EPYC, Intel Xeon).", "relaxation of the likeliest forms by B3LYP-D4 in C-PCM water, in PySCF, 2 runs (22 atoms): 819 to 1,046 s each on 8 vCPUs (AMD EPYC, Intel Xeon).", "a search by a learned potential (OrbMol-v2, with a cheap continuum), with single points and forces by B3LYP-D4 in C-PCM water in PySCF, 2 runs (22 to 24 atoms): 264 to 683 s each on 8 vCPUs (AMD EPYC).", "relaxation of the likeliest forms by B3LYP-D4 in C-PCM water, in PySCF, 2 runs (3 to 5 atoms): 17 to 26 s each on 4 vCPUs (AMD EPYC).", "vibrations by B3LYP-D4 in C-PCM water, in PySCF, 2 runs (3 to 5 atoms): 5 to 21 s each on 4 vCPUs (AMD EPYC).", "def2-TZVPD single points in PySCF, in four functionals in SMD water, and in ωB97M-V also in C-PCM and a vacuum, 10 runs (3 to 21 atoms): 11 to 934 s each on 4 vCPUs (AMD EPYC, Intel Xeon).", "vibrations by B3LYP-D4 in C-PCM water, in PySCF, 4 runs (16 to 21 atoms): 251 to 781 s each on 16 vCPUs (AMD EPYC, Intel Xeon).", "a search of outer waters by a learned potential (OrbMol-v2, with a cheap continuum), 7 runs (41 to 57 atoms): 505 to 1,040 s each on 32 vCPUs (AMD EPYC).", "relaxation with outer waters by B3LYP-D4 in C-PCM water, in PySCF, 6 runs (41 to 55 atoms): 329 to 1,806 s each on 16 vCPUs (AMD EPYC, Intel Xeon).", "vibrations with outer waters by B3LYP-D4 in C-PCM water, in PySCF, 16 runs (41 to 57 atoms): 1,113 to 2,344 s each on 32 vCPUs (AMD EPYC, Intel Xeon).", "def2-TZVPD single points in PySCF, in three functionals in SMD water, 3 runs (55 atoms): 1,372 to 1,709 s each on 16 vCPUs (AMD EPYC).", "def2-TZVPD single points in PySCF, in three functionals in SMD water, 3 runs (41 atoms): 666 to 893 s each on 8 vCPUs (AMD EPYC, Intel Xeon).", "relaxation of the likeliest forms by B3LYP-D4 in C-PCM water, in PySCF (24 atoms): 2,250 s on 16 vCPUs (AMD EPYC).", "relaxation with outer waters by B3LYP-D4 in C-PCM water, in PySCF (57 atoms): 1,822 s on 32 vCPUs (AMD EPYC).", "def2-TZVPD single points in PySCF, in three functionals in SMD water (57 atoms): 1,142 s on 32 vCPUs (AMD EPYC)."]}